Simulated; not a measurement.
{"formula": "NpGe2F8", "space_group": "C2/m", "property": "relaxed structure and formation energy", "method": {"name": "r²SCAN+rVV10", "program": "dft", "known_error": "On compounds of Pa to Cm in our tests, with or without rVV10, it missed over 50 measured formation enthalpies by 0.07 to 0.08 eV per atom and 147 volumes by 2.2% on average."}, "notes": ["DFT took every step of the relaxation. No distortion of lower symmetry was looked for, except any that an order of spins or orbitals brings, so the crystal may be unstable against one.", "The values with spin–orbit coupling rest on a further run, with no atom moved and the spins started along c. All the others leave it out. With Pa to Cm we haven't tested the coupling's effect on the formation energy against measurement, and it can differ much between functionals and between programs.", "The hull is built from a list of measured and predicted phases of these elements, in the same method. Most of those were relaxed by a learned potential and then loosely by DFT, which in a few left the potential's cell as it was.", "In our tests the cohesive energies of Th to Cm missed by up to 1 eV per atom.", "A label such as F1 counts that element's sites, in the structure's order.", "The formation energy is relative to α-Np, diamond Ge and F₂ molecules.", "Our list of phases has no other structure of this formula, so none was compared.", "A partly filled 5f shell has several states in r²SCAN, and a calculation can end in one that is up to 0.1 eV per atom above the lowest, with another gap and another ranking of the magnetic orders.", "The moments on neptunium are the spins alone, without the orbital moment, which opposes the spin and is usually as large or larger. The real moments on neptunium, and their order, may be quite different, or they may vanish.", "Neptunium has no stable isotope, so this crystal is radioactive.", "r²SCAN+rVV10 can choose the wrong magnetic order, or give one to a crystal that really has none."], "caution": "Some of these results are doubtful; see the notes after them.", "values": {"formation_energy_eV_per_atom": -2.964, "energy_above_hull_meV_per_atom": 87, "cohesive_energy_eV_per_atom": 4.79, "band_gap_eV": 1.52, "gap_is_direct": false, "least_direct_gap_eV": 1.55, "density_g_per_cm3": 5.61, "volume_Å3_per_atom": 14.38, "magnetic_order": "ferromagnetic", "kind_of_order_is_decided_in_this_method": false, "net_moment_μB_per_formula_unit": 3.0, "formation_energy_with_spin_orbit_eV_per_atom": -2.961, "band_gap_with_spin_orbit_eV": 1.47, "dimensions_of_bonding": 1, "is_polar": false, "nearest_neighbours_Å": {"Ge–F": 1.84, "Np–F": 2.1}, "neighbours": {"Np": "6 F (2 at 2.10 and 4 at 2.30 Å) [4 more F at 2.84 Å]", "Ge": "3 F (1 at 1.84 and 2 at 1.90 Å) [GeF₃ trigonal pyramid]", "F1": "1 Np at 2.10 Å", "F2": "1 Ge at 1.84 Å", "F3": "1 Ge at 1.90 Å and 1 Np at 2.30 Å"}, "shortest_distances_of_other_pairs_Å": {"Ge–Ge": 3.57}, "lowest_mixture_of_other_formulas": [{"formula": "Ge3F8", "space_group": "P2_1/c", "share_of_atoms": 0.625, "formation_energy_eV_per_atom": -2.425, "structure_is_from": "the Materials Project"}, {"formula": "NpF3", "space_group": "P6_3cm", "share_of_atoms": 0.364, "formation_energy_eV_per_atom": -4.224, "structure_is_by_analogy": true}, {"formula": "Ge", "share_of_atoms": 0.011}], "energy_above_that_mixture_meV_per_atom": 87}, "structure": {"cell": {"a": 13.361, "b": 5.021, "c": 4.767, "beta": 98.35}, "sites": [["Np", "2a", 0, 0, 0], ["Ge", "4i", 0.3348, 0, 0.4088], ["F", "4i", 0.1441, 0, 0.8739], ["F", "4i", 0.4207, 0, 0.1396], ["F", "8j", 0.083, 0.2472, 0.3686]], "relaxed_in": "r²SCAN+rVV10", "before_relaxation": {"source": "a calculated one from the Alexandria database", "space_group": "C2/m", "cell": {"a": 13.725, "b": 5.692, "c": 4.936, "beta": 102.34}, "sites": [["Np", "2a", 0, 0, 0], ["Ge", "4i", 0.3322, 0, 0.4741], ["F", "4i", 0.133, 0, 0.8726], ["F", "4i", 0.3891, 0, 0.1761], ["F", "8j", 0.0763, 0.2557, 0.3327]]}}, "notes_on_the_results": {"notes": ["The lowest orders that were compared lie within 1 meV per magnetic atom of each other, so in this method the crystal would order only below about 10 K, if at all, unless other pairs of spins couple more strongly.", "The crystal's relaxation moved far from the starting structure.", "Through its 6 F, Np shares corners with 4 Ge. Through its 3 F, Ge shares corners with 2 Np.", "The strongest bonds, judged by their lengths, form chains, and the shortest contact between those is F–F at 2.61 Å.", "Started from a learned potential's guess instead, DFT relaxes the crystal into another form, which isn't clearly lower.", "The magnetic order is undecided, since the lowest states are too close to rank with confidence.", "The gap depends on the order: in r²SCAN+rVV10 and on the same k-points, another state, with opposed spins and no net moment, has a gap that is 0.07 eV wider.", "The band gap is indirect, from a point near k = (0, 0.3, 0.5) to a point near k = (0.98, 0.36, −0.5). Both edges of the gap belong to the majority spin. The least direct gap within one spin lies at a point near k = (0.33, 0.33, −0.38). r²SCAN puts the filled 5f levels of neptunium too high and the empty ones too low, so the real gap may be much wider than r²SCAN's, as it was by 1.5 to 2 eV in our tests of three dioxides. Here k is in the reciprocal axes of the conventional cell."]}, "run_times": {"relaxation_and_ground_state": ["The learned potential PET-OMat, first guess at the structure, which DFT may not use (11 atoms): 12 s on 4 vCPUs (Intel Xeon).", "r²SCAN+rVV10 single point, 12 runs: from 18 s (11 atoms, 40 k-points, light settings) to 71 s (11 atoms, 60 k-points, spin-polarised) on 4 vCPUs (Intel Xeon), summing to 8.3 min.", "r²SCAN+rVV10 single point, 16 runs (spin-polarised, light settings): from 12 s (11 atoms, 120 k-points) to 1.9 min (22 atoms, 60 k-points) on 16 vCPUs, summing to 8.2 min.", "r²SCAN+rVV10 relaxation, unconverged (11 atoms, 48 k-points, spin-polarised, 31 steps): 6.7 min on 16 vCPUs (Intel Xeon).", "r²SCAN+rVV10 relaxation, 10 runs (spin-polarised): from 36 s (11 atoms, 224 k-points, 2 steps) to 6.8 min (44 atoms, 72 k-points, 2 steps) on 16 vCPUs, summing to 19 min.", "r²SCAN+rVV10 single point with band energies, 2 runs (11 atoms, 240 k-points, spin-polarised): 45 s (bands at 140 k-points) and 56 s (bands at 38 k-points) on 16 vCPUs (Intel Xeon).", "r²SCAN+rVV10 single point with band energies (11 atoms, 48 k-points, bands at 19 k-points, spin-polarised): 79 s on 4 vCPUs (Intel Xeon).", "r²SCAN+rVV10+SOC single point with band energies (11 atoms, 48 k-points, bands at 19 k-points): 46 s on 16 vCPUs (AMD EPYC).", "Together these used 10 vCPU-hours."]}}